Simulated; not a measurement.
{"film": "RhAl", "face": "RhAl(110)", "precursor": "RhF6", "co_reactants": ["AlI3", "H2"], "about": "A calculated cycle of thermal atomic layer deposition (ALD), in growth on one face of the film itself, so it says nothing of nucleation on another material. Its values are calculated, and use a measurement only where they say so. The precursor and the process may never have been tried, and volatility wasn't calculated. * marks an adsorbed species, (g) a gas and (s) a solid. Formulas show which atoms are joined, and no multiple bonds.", "caveat": "In rev-vdW-DF2's tests of this slab with Cl, CO and an adatom, a finer k-mesh than the energies' moved an energy of adsorption by up to 0.04 eV (2.3%), a wider cell (where the site was the same) by 0.009 eV (0.5%), and more held layers by 0.06 eV (3.7%), where the percentages are of those energies' mean size.", "series": ["Thermal ALD on RhAl(110) with AlI3 and then H2, in which the metal's precursor changes", "Thermal ALD on RhAl(110) from RhF6, in which the co-reactant changes", "Thermal ALD from RhF6 and AlI3 and then H2, in which the film or its face changes"], "conditions": "RhF6 at 10 Pa for 2 s, then AlI3 at 100 Pa for 10 s, then H2 at 100 Pa for 10 s, each followed by 5 s in vacuum. Single AlI3 units are in equilibrium with larger molecules, which are taken to land as such units with no barrier.", "method": {"slab": "The slab was cut from the crystal at rev-vdW-DF2's lattice (a = 2.990 Å), and is 6.4 Å thick, with its lowest 50% of atoms held and Al and Rh outermost. In rev-vdW-DF2 it had the lowest surface energy of 8 endings of 5 low-index faces that aren't polar, each in its smallest cell, at chemical potentials midway between those of the film's equilibria with its two neighbouring solids.", "dft": "Plane-wave PAW DFT in our DFT code. Each adsorbed fragment and each step was calculated alone on a slab about 11 to 14 Å wide. Learned potentials proposed poses and paths, and rev-vdW-DF2 gave the structures and the adsorbates' harmonic vibrations. r²SCAN+rVV10, optB88-vdW and RPBE are single points on those. optB88-vdW is close kin to rev-vdW-DF2, so their agreement shows little. RPBE has no dispersion, and can leave a molecule unbound on those structures, which acts as a false barrier to its landing, so its kinetics means little for bulky precursors.", "network": "The steps were listed by rule: the loss of each ligand, the scissions of small fragments, chosen transfers of H and of ligands, and the ways to volatile products. A step outside that list may be faster. A metal complex or silane that any of our cycles doses is taken only in the pose in which it lands, even where a step makes it on the face. Some have a form that is lower by 0.2 to about 2 eV, so such a step can be far too slow. The co-reactant by itself runs on all this cycle's steps, which depend on the precursor's ligands, so its own deposit, and whether growth counts as self-limited, can differ greatly between cycles on one face.", "rates": "Harmonic transition-state theory, on the adsorbates' own modes less a saddle's lowest, with those under 50 cm⁻¹ raised to that, and ideal gases with their full entropy. There's no tunnelling, and equivalent paths count once. Diffusion and a molecule's landing in its adsorbed state are assumed to have no barrier. An atom joins or leaves a solid, with no barrier, as a bare adatom. On a flat face a lone one usually lies well above the solid, so the last ligand may leave more easily at a real step or island. A metal atom can also do so with one of the face's O, as at a kink, and in a further run with one halogen. Either can give etching, which may or may not be real. Where DFT's layers of a compound film's own elements, or of Al or Zn, gather into islands, atoms also pass straight between those and the solids, which can speed etching as well as growth, though a step's values are a lone adatom's. Other atoms first have to leave theirs.", "simulation": "Our own mean-field rate equations, with 15 sites a nm² and nothing fitted to measurements, ran from the clean face for up to 100 cycles. Residues can go on building up for thousands, so even a growth that isn't marked as still changing may later fall, or stop. By-products never return, one with a metal, Si or B but no C or H leaves no faster than its vapour pressure in that functional allows (where it isn't also a reactant, and the calculated solids and 100 Pa of O2 can make it up; RPBE's is often many powers of ten above the others', and can give false etching), and the face keeps its structure. In a cycle, residues stay on top and block the face, and a solid that their chemical potentials favour is only noted. The precursor was also run by itself, on the steps that all its cycles on this face share, and once more with its metal's carbides, nitrides, oxides and phosphides free to grow and one atomic layer of the film within reach. Any carbon of its own can also become graphite, with no barrier, in a third such run, and in no other. In those three its own O, and its N except on a nitride, are crowded as its other fragments are. No other solid has a surface of its own, so the model can miss the growth of an oxide that ends a real window. The cycles ended sooner only where they repeated exactly, or were very slow to integrate. Any others are marked as still changing if their deposit varied by over 5% plus 0.005 atoms a nm² in the last 30, unless they swing. A swing's mean can depend on the time steps. The metal and each calculated compound of the film's two elements can grow, with no barrier to nucleation or to mixing, though a bare metal atom reaches a compound only through its pure solid, and one atomic layer of the earlier film can react in each cycle, or in the whole of a reactant's run by itself. Many windows rest on that depth. Bare foreign adatoms that are under 1e-20 a site name no solid, unless the face also holds islands of them, or bare carbon chains.", "crowding": "A fragment's binding weakens as in DFT's layers of it, or of one with the same two or more atoms other than H, and steeply beyond the densest, which a small cell can make too sharp for a large ligand. Any other, and NH3, is raised by the layer's spreading pressure times its van der Waals footprint, and if it's volatile by at most its binding. Any attraction in DFT's layers is left out, unless single atoms gather into islands. A gas with a calculated vapour pressure counts as volatile above 1e-4 Pa, a sharp switch that can itself start or stop the growth. Only this cycle's own layers lend their curves, so another cycle on this face may crowd the same fragment differently. A molecule that may lie on top of the layer takes almost no room, so one that evaporates slowly can pile up past a layer. A metal complex's saddle is raised as its reactants are, and any other by the mean of its two sides. There are no hydrogen bonds between unlike species, so NH3 and H2O are hindered too much. In 5678 of our rev-vdW-DF2 calculations of a fragment or a saddle in a layer of another, made after this rule was chosen, the mean rise was 0.52 eV, and 0.80 eV by this rule, whose mean error was 0.50 eV (77% of the rises' mean size). 40% of those layers were of O, CO, Cl or F, and 75% on pure metals. A full layer can jam, since a step's products need their whole size in it, which can give a false lack of growth. Growth can be very sensitive to those sizes: making one residue 7% smaller cut one cycle's a hundredfold, and giving fragments that differ only in H their own sizes, in place of one, moved some onsets by over 200 K, in several functionals alike. The model also assumes that H crowds only H, that bare metal atoms crowd only each other, that a co-reactant's own O, N, halogen, Si, B, Al or Zn species crowd only each other (but for O beside a halide or oxide precursor), and that all the rest crowd each other. In DFT's layers those groups do crowd each other. The assumption stands in for a real layer's defects and for reactions on top of it, so the groups' amounts can add up to more than a real face holds. One further run has a single group."}, "checks_against_measurements": ["This model missed our pass mark against published processes (70% of each outcome right, and temperatures within 50 K, better than guessing their median and 75% in order). So did an earlier version, whose cases guided its changes. It ran at its own doses, on flat faces, and is fitted to no case, but wasn't built blind to any. Growth counted, self-limited or not, at any temperature that the paper tried, unless one foreign solid stayed favoured. The figures are rev-vdW-DF2's. Its new cases are too few for a pass. Of 6 processes that grew the metal, it grew it in 3, but all of those are just old cases with one more dose. In 6 that grew an oxide or a nitride, it grew no metal, but nothing else either. For 7 precursors, its temperatures of decomposition were a mean 219 K from the published ones (42% of the absolute temperature; +162 K with its sign), or 120 K (23%; +40 K) if their carbon can become graphite, against 85 K for guessing their median. Many of the published ones are only upper bounds, and one is disputed. On the old cases, which are no test of the changes, it grew the metal in 19 of the 24 that did (RPBE in 4, and rev-vdW-DF2 in 2 if every adsorbate crowds every other), and wrongly in 3 of the 11 that didn't. It was off by 78 K (16%; +58 K) in 18 lowest reported temperatures of growth, against 47 K for guessing, and by 267 K (50%; +255 K) in 8 of decomposition, or 126 K (24%; +37 K) with graphite, against 86 K. Temperatures outside 50 to 650 °C count as those ends, and without graphite 9 of the 15 precursors didn't decompose below 650 °C. Most of the processes that grew the metal burn the ligands of Ru, Rh or Ir, and none confirms the model's growth from a chloride, or of a silicide or an aluminide.", "Against the tabulated enthalpies of 26 whole reactions of 12 precursors (halides, carbonyls and RuO₄), for each molecule of precursor, the mean absolute error was 1.57 eV (47% of the mean size) in rev-vdW-DF2, 1.59 (47%) in r²SCAN+rVV10, 1.94 (57%) in optB88-vdW and 1.76 (52%) in RPBE. Every one was too far uphill in every method, so the methods' spread doesn't show this error. VASP repeated three of them in all but RPBE, and was a further 0.05 to 0.36 eV uphill (2% to 13% of the error). In rev-vdW-DF2, 93 differences between them of over 0.3 eV (5.1 on average) were 15% off, and 95% had the right sign. So rev-vdW-DF2 missed our pass mark (0.5 eV and 15%). For 3 that burn two precursors' ligands, the mean absolute error was 5.53 eV (8.9% of the mean size) in rev-vdW-DF2, 4.46 (7.1%) in r²SCAN+rVV10, 5.67 (9.1%) in optB88-vdW and 4.88 (7.8%) in RPBE. So rev-vdW-DF2 missed our pass mark (the same).", "Against 15 barriers of small molecules on Ru, Rh, Ir and NiAl, derived from measurements (three are those of functionals that match molecular beams, one of them RPBE), the mean absolute error was 0.41 eV (46% of the mean size) in rev-vdW-DF2, 0.50 (55%) in r²SCAN+rVV10, 0.35 (39%) in optB88-vdW and 0.16 (18%) in RPBE. On average rev-vdW-DF2 put the 7 from the gas 0.56 eV (77%) too low, the 5 splittings on the surface 0.29 eV (31%) too low and the 3 recombinations 0.28 eV (22%) too high. In rev-vdW-DF2, 29 differences between them of over 0.2 eV (0.87 on average) were 58% off, and 86% had the right sign. So rev-vdW-DF2 missed our pass mark (0.2 eV and 25%, with differences under 50% off and 85% right in sign). RPBE met it. Trends between faces are barely tested. No measured case had a halogen, a precursor or a large ligand, or was on Mo or a silicide.", "Against 9 binding energies of H, O and small molecules on Ru, Rh and Ir, derived from measurements, the mean absolute error was 0.33 eV (29% of the mean size) in rev-vdW-DF2, 0.49 (43%) in r²SCAN+rVV10, 0.33 (29%) in optB88-vdW and 0.29 (25%) in RPBE. In rev-vdW-DF2, all of them were too strong. RPBE's error is mostly that of NH₃ and two alkanes, which it binds too weakly or not at all. In rev-vdW-DF2, 7 differences between them of over 0.2 eV (0.61 on average) were 25% off, and 100% had the right sign. So rev-vdW-DF2 missed our pass mark (0.2 eV and 25%, with differences under 50% off and 85% right in sign). Trends between faces are barely tested. No measured case had a halogen, a precursor or a large ligand, or was on Mo or a compound."], "this_network": {"fragments": 38, "steps": {"with a saddle": 38, "with no saddle on their lowest proposed path": 4, "with an estimated top": 5, "dropped, since a fragment of theirs falls apart by itself": 4, "left out for want of a value": 1}, "layers": 6, "left_out": ["AlHI2* → AlI2* + H*"]}, "how_steps_are_given": "Each functional's list is the reaction energy and the barrier (electronic, in eV), and log10 of the rate constant per second at 200, 300 and 400 °C. All are for the bare face, and count from reactants that lie apart, so crowding changes them. A rate is the constant times each reactant's coverage, and a landing's is for one site at its dose's pressure. The bonds and the prefactor are rev-vdW-DF2's, and the prefactor goes with the electronic barrier at 300 °C. The lists of fastest steps rank only scissions, chosen transfers and desorption, and not additions or most other reverse steps, which may be faster.", "cycle": {"simulation": "rev-vdW-DF2's at 275 °C", "outcome": "self-limited growth", "its last cycle's balance for each Rh atom, to two figures, without traces but with side reactions, which an endless supply of gas can make huge": "4.2 RhF6(g) + 12 AlI3(g) → RhAl(s) + 1.2 RhF5(g) + 2 RhF4(g) + 0.084 AlF2I(g) + 11 AlFI2(g) + 7.1 I2(g) + 0.07 HI(g)", "doubt": "For its gases to leave at 275 °C, the model's crowding has to weaken their binding: AlFI2's by at least 1.1 eV, I2's by at least 2.2 eV, RhF4's by at least 4.4 eV and RhF5's by at least 5.2 eV. On a real face they may stay, or react in another way.", "route": "One closed route along that cycle's net flows, for one unit of RhAl. Others run beside it, so its net reaction needn't be the balance. On balance this route takes up no H2.", "net": {"reaction": "RhF6(g) + 7 AlI3(g) → RhAl(s) + 6 AlFI2(g) + 9/2 I2(g)", "electronic energy, and free energy at 200, 300 and 400 °C with each gas at 1 bar, in eV": {"rev-vdW-DF2": [-8.57, -10.37, -10.73, -11.08], "r²SCAN+rVV10": [-8.21, -10.01, -10.37, -10.73], "optB88-vdW": [-8.48, -10.28, -10.64, -10.99], "RPBE": [-8.13, -9.93, -10.29, -10.64]}, "agreement": "The functionals agree on the sign at 300 °C, where they differ by up to 0.44 eV, or 4% of its mean size.", "by_other_methods": {"about": "Enthalpy at 298 K, partly from measurement. The gases and the solid's free atoms are in each method, in Gaussians, with rev-vdW-DF2's vibrations. The atoms condense by their elements' measured enthalpies of sublimation (CRC Handbook, 2000), and a compound forms from its elements in rev-vdW-DF2. It has no spin–orbit coupling, whose lowering of a heavy atom would put deposition further downhill. No rate or simulation uses it. Against the tabulated enthalpies of 12 reductions of gaseous halides and oxides by H₂, the mean absolute error was 0.46 eV (20% of the mean size) in ωB97M-V, 0.55 (23%) in ωB97M(2) and 0.35 (15%) in CCSD(T). So ωB97M-V missed our pass mark (0.5 eV and 15%). On the 26 reactions by which the slabs' methods were checked, the mean absolute error was 0.72 eV (21% of the mean size) in ωB97M-V, 0.85 (25%) in ωB97M(2) and 0.32 (9.4%) in CCSD(T). On the 3 that burn ligands, the mean absolute error was 1.68 eV (2.7% of the mean size) in ωB97M-V, 1.68 (2.7%) in ωB97M(2) and 0.32 (2.1%) in CCSD(T) (on the 1 that gave a value). No scored case had Rh or Ir.", "enthalpy_at_25_°C_eV": {"CCSD(T)": -11.13, "ωB97M-V": -11.11, "ωB97M(2)": -9.95}}}, "doses": [{"dose": "RhF6", "sum": "RhF6(g) → Rh(s) + 6 F*", "steps": [{"step": "RhF6(g) → RhF6*", "rev-vdW-DF2": [-5.4, 0.0, 3.7, 3.7, 3.7], "r²SCAN+rVV10": [-6.0, 0.0, 3.7, 3.7, 3.7], "optB88-vdW": [-5.74, 0.0, 3.7, 3.7, 3.7], "RPBE": [-4.34, 0.0, 3.7, 3.7, 3.7]}, {"step": "RhF6* → RhF5* + F*", "note": "Its lowest proposed path had no saddle. Any further barrier is the height of a pose on that path over the lowest one.", "rev-vdW-DF2": [-3.31, 0.0, 13.0, 13.1, 13.1], "r²SCAN+rVV10": [-3.48, 0.0, 13.0, 13.1, 13.1], "optB88-vdW": [-3.47, 0.0, 13.0, 13.1, 13.1], "RPBE": [-3.27, 0.0, 13.0, 13.1, 13.1], "log10_prefactor": 13.1}, {"step": "RhF5* → RhF4* + F*", "rev-vdW-DF2": [-1.76, 0.02, 12.4, 12.4, 12.5], "r²SCAN+rVV10": [-1.57, 0.08, 11.7, 11.8, 12.0], "optB88-vdW": [-1.79, 0.02, 12.3, 12.4, 12.4], "RPBE": [-1.5, 0.04, 12.2, 12.2, 12.3], "bonds_at_the_saddle": "Rh–F 2.70 Å", "log10_prefactor": 12.6}, {"step": "RhF4* → RhF3* + F*", "note": "In DFT further bonds parted beyond its top.", "rev-vdW-DF2": [9.1, 10.2, 10.9], "r²SCAN+rVV10": [0.67, 0.67, 7.4, 8.7, 9.7], "optB88-vdW": [0.63, 0.63, 7.8, 9.0, 9.9], "RPBE": [0.25, 0.25, 11.9, 12.3, 12.6], "bonds_at_the_saddle": "Rh–F 3.02 Å", "log10_prefactor": 14.6}, {"step": "RhF3* → RhF2* + F*", "rev-vdW-DF2": [-0.9, 7.5, 8.4, 9.1], "r²SCAN+rVV10": [-0.85, 0.3, 9.7, 10.2, 10.6], "optB88-vdW": [-0.99, 8.2, 9.0, 9.5], "RPBE": [-0.88, 0.59, 6.6, 7.7, 8.5], "bonds_at_the_saddle": "Rh–F 2.15 Å", "log10_prefactor": 12.9}, {"step": "RhF2* → RhF* + F*", "note": "In DFT further bonds parted beyond its top.", "rev-vdW-DF2": [0.46, 8.6, 9.5, 10.1], "r²SCAN+rVV10": [0.25, 0.61, 7.0, 8.2, 8.9], "optB88-vdW": [0.19, 0.39, 9.4, 10.1, 10.6], "RPBE": [-0.01, 0.42, 9.1, 9.9, 10.4], "bonds_at_the_saddle": "Rh–F 2.41 Å", "log10_prefactor": 13.5}, {"step": "RhF* → Rh* + F*", "rev-vdW-DF2": [-0.54, 0.41, 8.3, 9.0, 9.6], "r²SCAN+rVV10": [-0.56, 0.35, 8.9, 9.5, 10.0], "optB88-vdW": [-0.63, 0.38, 8.6, 9.3, 9.8], "RPBE": [-0.52, 0.5, 7.3, 8.2, 8.9], "bonds_at_the_saddle": "Rh–F 2.50 Å", "log10_prefactor": 12.6}, {"step": "Rh* → Rh(s)", "reaction_energy_eV": {"rev-vdW-DF2": -1.04, "r²SCAN+rVV10": -1.07, "optB88-vdW": -0.93, "RPBE": -0.76}}]}, {"dose": "AlI3", "sum": "Rh(s) + 7 AlI3(g) + 6 F* → RhAl(s) + 6 AlFI2(g) + 9/2 I2(g)", "steps": [{"step": "AlI3(g) → AlI3*", "times": "7", "rev-vdW-DF2": [-3.07, 0.0, 4.6, 4.6, 4.5], "r²SCAN+rVV10": [-3.33, 0.0, 4.4, 4.6, 4.5], "optB88-vdW": [-2.98, 0.0, 4.6, 4.6, 4.5], "RPBE": [-1.58, 0.0, 4.6, 4.6, 4.5]}, {"step": "AlI3* + F* → AlFI3*", "times": "6", "note": "Its top isn't a converged saddle, but is held where a learned potential's was. In DFT further bonds parted beyond its top.", "rev-vdW-DF2": [-1.13, 10.0, 10.3, 10.5], "r²SCAN+rVV10": [-1.3, 0.06, 11.1, 11.2, 11.3], "optB88-vdW": [-1.05, 0.27, 8.8, 9.3, 9.7], "RPBE": [-1.05, 0.26, 9.0, 9.4, 9.8], "log10_prefactor": 11.7}, {"step": "AlFI3* → AlFI2* + I*", "times": "6", "rev-vdW-DF2": [-0.44, 0.18, 10.5, 10.8, 11.0], "r²SCAN+rVV10": [-0.47, 0.26, 9.6, 10.1, 10.4], "optB88-vdW": [-0.34, 0.14, 11.0, 11.2, 11.4], "RPBE": [-0.39, 0.14, 10.9, 11.2, 11.4], "bonds_at_the_saddle": "Al–I 3.99 Å", "log10_prefactor": 12.4}, {"step": "AlI3* → AlI* + 2 I*, with no saddle by assumption", "note": "Many starts of AlI3* fell apart as they relaxed on the learned potential PET-MAD, so the simulation lets it split and rejoin with no saddle, beside any path that has one. DFT didn't test that.", "reaction_energy_eV": {"rev-vdW-DF2": -0.83, "r²SCAN+rVV10": -0.97, "optB88-vdW": -0.76, "RPBE": -1.03}}, {"step": "AlFI2* → AlFI2(g)", "times": "6", "rev-vdW-DF2": [3.14, 3.14, -15.8, -10.1, -6.2], "r²SCAN+rVV10": [3.48, 3.48, -19.4, -13.1, -8.7], "optB88-vdW": [3.0, 3.0, -14.2, -8.8, -5.1], "RPBE": [1.86, 1.86, -2.1, 1.2, 3.4], "log10_prefactor": 17.5}, {"step": "AlI* → Al* + I*", "rev-vdW-DF2": [0.01, 0.44, 7.6, 8.4, 9.0], "r²SCAN+rVV10": [0.03, 0.5, 7.0, 7.9, 8.5], "optB88-vdW": [0.09, 0.46, 7.3, 8.2, 8.8], "RPBE": [0.42, 0.71, 4.8, 6.1, 7.0], "bonds_at_the_saddle": "Al–I 2.74 Å", "log10_prefactor": 12.3}, {"step": "Rh(s) + Al* → RhAl(s)", "reaction_energy_eV": {"rev-vdW-DF2": -1.54, "r²SCAN+rVV10": -1.76, "optB88-vdW": -1.51, "RPBE": -1.76}}, {"step": "2 I* → I2(g)", "times": "9/2", "note": "No minimum was found for I2*, whose pieces stand for it.", "rev-vdW-DF2": [4.02, 4.02, -26.6, -19.3, -14.2], "r²SCAN+rVV10": [4.47, 4.47, -31.3, -23.2, -17.5], "optB88-vdW": [3.93, 3.93, -25.6, -18.5, -13.5], "RPBE": [3.08, 3.08, -16.5, -11.0, -7.1], "log10_prefactor": 16.1}]}]}, "competing_reactions": {"fastest_steps_of_each_reactant_and_ligand": {"RhF6*": [{"step": "RhF6* + AlI3* → RhF5* + AlFI3*", "note": "Its lowest proposed path had no saddle. Any further barrier is the height of a pose on that path over the lowest one. In DFT further bonds parted beyond its top.", "rev-vdW-DF2": [-4.43, 0.0, 13.0, 13.1, 13.1], "r²SCAN+rVV10": [-4.78, 0.0, 13.0, 13.1, 13.1], "optB88-vdW": [-4.52, 0.0, 13.0, 13.1, 13.1], "RPBE": [-4.32, 0.0, 13.0, 13.1, 13.1], "log10_prefactor": 13.1}, {"step": "RhF6* → RhF5* + F*", "values": "as above"}, {"step": "RhF6* + H* → RhF5* + HF*", "note": "Its top isn't a converged saddle, but is held where a learned potential's was.", "rev-vdW-DF2": [-2.22, 0.0, 13.0, 13.1, 13.1], "r²SCAN+rVV10": [-2.26, 0.0, 13.0, 13.1, 13.1], "optB88-vdW": [-2.33, 0.0, 13.0, 13.1, 13.1], "RPBE": [-2.39, 0.0, 13.0, 13.1, 13.1], "log10_prefactor": 13.1}, {"step": "RhF6* → RhF6(g)", "rev-vdW-DF2": [5.4, 5.4, -41.4, -31.5, -24.6], "r²SCAN+rVV10": [6.0, 6.0, -47.8, -36.8, -29.1], "optB88-vdW": [5.74, 5.74, -45.1, -34.6, -27.2], "RPBE": [4.34, 4.34, -30.2, -22.3, -16.7], "log10_prefactor": 15.9}], "AlI3*": [{"step": "RhF6* + AlI3* → RhF5* + AlFI3*", "values": "as above"}, {"step": "AlI3* → AlI* + 2 I*, with no saddle by assumption", "values": "as above"}, {"step": "AlI3* → AlI2* + I*", "note": "Its lowest proposed path had no saddle. Any further barrier is the height of a pose on that path over the lowest one.", "rev-vdW-DF2": [-0.28, 0.0, 12.3, 12.2, 12.2], "r²SCAN+rVV10": [-0.33, 0.0, 12.6, 12.5, 12.4], "optB88-vdW": [-0.25, 0.0, 12.5, 12.4, 12.3], "RPBE": [0.0, 13.0, 13.1, 13.1], "log10_prefactor": 12.2}, {"step": "AlI3* → AlI3(g)", "rev-vdW-DF2": [3.07, 3.07, -14.8, -9.3, -5.5], "r²SCAN+rVV10": [3.33, 3.33, -17.6, -11.6, -7.5], "optB88-vdW": [2.98, 2.98, -13.9, -8.6, -4.9], "RPBE": [1.58, 1.58, 1.0, 3.7, 5.6], "log10_prefactor": 17.6}], "H2*": [{"step": "H2* → 2 H*", "rev-vdW-DF2": [-0.47, 0.01, 13.0, 13.1, 13.1], "r²SCAN+rVV10": [-0.49, 0.0, 13.0, 13.1, 13.1], "optB88-vdW": [0.03, 13.0, 13.1, 13.1], "RPBE": [-0.43, 0.02, 13.0, 13.1, 13.1], "bonds_at_the_saddle": "H–H 1.18 Å", "log10_prefactor": 13.2}, {"step": "H2* → H2(g)", "rev-vdW-DF2": [0.52, 0.52, 9.4, 10.3, 10.9], "r²SCAN+rVV10": [0.71, 0.71, 7.3, 8.5, 9.4], "optB88-vdW": [0.41, 0.41, 10.5, 11.2, 11.6], "RPBE": [0.3, 0.3, 11.7, 12.1, 12.5], "log10_prefactor": 14.8}, {"step": "H2* + F* → HF* + H*", "rev-vdW-DF2": [0.61, 0.66, 5.5, 6.8, 7.7], "r²SCAN+rVV10": [0.73, 0.76, 4.5, 6.0, 7.0], "optB88-vdW": [0.69, 0.74, 4.7, 6.1, 7.1], "RPBE": [0.46, 0.64, 5.9, 7.1, 7.9], "bonds_at_the_saddle": "H–H 1.94 Å, H–F 0.98 Å", "log10_prefactor": 12.7}]}, "the_precursor_alone": {"about": "One dose and purge of the precursor on the clean face at 400 °C, in rev-vdW-DF2's simulation.", "gases_given_off_less_taken_up_per_nm2": {"RhF6(g)": -17, "RhF5(g)": 12, "RhF4(g)": 3.1, "AlF(g)": 0.78, "AlF3(g)": 0.56}, "left_on_each_nm2": {"F*": 15, "AlF3*": 4.8, "Rh*": 0.52}, "doubt": "For its gases to leave at 400 °C, the model's crowding has to weaken their binding: RhF5's by at least 4.8 eV and RhF4's by at least 3.9 eV. On a real face they may stay, or react in another way.", "one_of_its_routes": "RhF6(g) → RhF5(g) + F*", "steps": [{"step": "RhF6(g) → RhF6*", "values": "as above"}, {"step": "RhF6* → RhF5* + F*", "values": "as above"}, {"step": "RhF5* → RhF5(g)", "rev-vdW-DF2": [7.18, 7.18, -59.2, -46.0, -36.8], "r²SCAN+rVV10": [7.86, 7.86, -66.5, -52.0, -41.9], "optB88-vdW": [7.57, 7.57, -63.4, -49.5, -39.7], "RPBE": [6.04, 6.04, -47.0, -36.0, -28.2], "log10_prefactor": 17.1}]}, "by_thermodynamics": {"about": "Each reactant's most favourable overall reaction by itself or with the film, whatever its rate, among the calculated solids and this network's gases, by rev-vdW-DF2's free energy at 300 °C.", "RhF6": {"reaction": "2 RhAl(s) + RhF6(g) → 2 AlF3(s) + 3 Rh(s)", "electronic energy, and free energy at 200, 300 and 400 °C with each gas at 1 bar, in eV": {"rev-vdW-DF2": [-16.15, -14.95, -14.73, -14.5], "r²SCAN+rVV10": [-17.1, -15.91, -15.68, -15.45], "optB88-vdW": [-16.87, -15.68, -15.45, -15.22], "RPBE": [-13.9, -12.7, -12.48, -12.25]}, "agreement": "The functionals agree on the sign at 300 °C, where they differ by up to 3.20 eV, or 22% of its mean size."}, "AlI3": "none", "H2": "none"}, "decomposition_in_the_gas": {"method": "Single points in Gaussian bases in our DFT code, on PBE0-D3(BJ) structures, for the single steps that a search with the learned potential OrbMol-v2 found likeliest. Saddles have transition-state theory's rates, and bonds that break without one a ceiling, from rejoining at every collision. The rates are for 10 Pa of the vapour in 100 Pa of N2, and are forward ones alone, so less is lost where the products rejoin. Surfaces, chains and routes of several steps aren't counted, and can be far faster. Against 5 measured rates of silanes' and aluminium alkyls' eliminations at high pressure, the rates were off by a mean factor of 18.1 in ωB97M-V, 19.8 in PBE0-D3(BJ) and 86.0 in r²SCAN-D4. As free-energy barriers, in ωB97M-V, 8 differences between them of over 0.2 eV (0.68 on average) were 29% off, and 100% had the right sign. So ωB97M-V missed our pass mark (tenfold, with differences under 50% off and 85% right in sign). No transition metal's rate was checked, nor the slowing at low pressure. These rates aren't in the simulation.", "RhF6": {"fastest_at_400_°C": "RhF6 → RhF5 + F", "doubts": ["The total lacks RhF6 → RhF4 + F2, which has no rate but may be faster."], "log10 of a ceiling on the calculated channels' forward rate per second at 200, 300 and 400 °C": {"ωB97M-V": [-1.2, 1.2, 2.8], "PBE0-D3(BJ)": [-3.8, -0.8, 1.2], "r²SCAN-D4": [-11.2, -6.3, -3.1], "ωB97M(2)": [-4.0, -0.9, 1.1], "CCSD(T)": [-1.9, 0.7, 2.3]}}, "AlI3": {"fastest_at_400_°C": "AlI3 → AlI2 + I", "log10 of a ceiling on the calculated channels' forward rate per second at 200, 300 and 400 °C": {"ωB97M-V": [-21.0, -15.3, -11.3], "PBE0-D3(BJ)": [-20.9, -15.2, -11.2], "r²SCAN-D4": [-20.4, -14.8, -10.9], "ωB97M(2)": [-22.0, -16.1, -12.0], "CCSD(T)": [-21.9, -16.1, -12.0]}, "notes_on_the_results": {"doubts": ["The splitting of Al2I6 isn't counted as decomposition. In ωB97M-V, 14.1% of the formula units in 10 Pa are single AlI3 at 100 °C, and 100% at 400 °C. The total lacks their reactions with each other, and the oligomers' own channels."]}}, "H2": {"fastest_at_400_°C": "H2 → 2 H", "log10 of a ceiling on the calculated channels' forward rate per second at 200, 300 and 400 °C": {"ωB97M-V": [-39.8, -31.6, -25.8], "PBE0-D3(BJ)": [-38.0, -30.1, -24.5], "r²SCAN-D4": [-39.4, -31.3, -25.6], "ωB97M(2)": [-39.8, -31.6, -25.8], "CCSD(T)": [-40.2, -31.9, -26.1]}}}}, "simulated_growth": {"about": "Simulated every 25 °C. Growth is the metal's atoms a nm² in the last cycle, and counts from 0.15. It's unlimited, as in chemical vapour deposition, if it's over 30 or if a dose of the precursor by itself still deposits over a quarter as much after 200 to 1,900 s of it, on the shared steps, which lack any traps or routes that this cycle's add. That deposit may then still be changing, by tenfold or more. What one reactant deposits otherwise is named at about that share, and etching is a net loss of the metal. Such rates assume an endless supply of gas. Self-limited growth needn't be saturated, since the cycle may clear the residues that stop a reactant by itself. A window is where growth is self-limited, the metal's share of the deposit is within 9 at.% of the film's, the precursor doesn't go on depositing with its residues, and no foreign solid is named. One is named only if it's favoured at the end of every dose (in unlimited growth, of the precursor's), among the elements and the incomplete set of compounds, nearly all binary, that were calculated. The face also has to hold over one atom a nm² of each of its foreign elements, even if only in whole ligands, so a solid may be favoured within a window too. Of several, the one that gains most for each of its atoms is named, though another may be more stable. Where the cycles swing, and no solid passes that test in all of them, one that passes it in over half of them is named. All four functionals put every checked deposition from a halide, a carbonyl or RuO4 too far uphill, by about half of its enthalpy's mean size, so a lack of growth, or etching, may be false even where they agree.", "doubt": "AlF2I or AlF3 or AlFI2 or RhF4 or RhF5 leaves as fast as its vapour pressure in the model allows at 75 to 125, 275 and 375 to 475 °C in rev-vdW-DF2; 150 to 225 and 500 to 650 °C in r²SCAN+rVV10; 125 to 175, 225 and 425 to 525 °C in optB88-vdW. That rate is an upper bound, and the pressure can be several powers of ten off, so any etching, onset or end of growth there is unsure. At 325 to 375 °C in rev-vdW-DF2; 325 to 400 °C in optB88-vdW the cycles don't settle, but swing, and their mean is given. Such swings need the model's uniform layer, and may not be real. In rev-vdW-DF2 at 325 to 375 °C a dose converts or removes nearly all of the main solid in the one layer within reach, so with a deeper reach it might go on. Near or below the simulated amounts of F*, DFT's layers rebuild the face or react, so their saturation is unsure, and a real face may go on reacting. Whether rev-vdW-DF2 has a window rests on which adsorbates are assumed to crowd each other.", "rev-vdW-DF2": {"outcomes": {"50 to 100 °C": "self-limited growth, off the film's composition, with solid AlF3 favoured", "125 to 150 °C": "no growth of RhAl, with solid AlF3 favoured", "175 to 300 °C": "self-limited growth", "350 to 375 °C": "self-limited growth; a dose converts or removes nearly all of the main solid within reach, so the amounts may depend on that assumed depth", "400 to 425 °C": "self-limited growth", "450 to 650 °C": "self-limited growth; a dose converts or removes nearly all of the main solid within reach, so the amounts may depend on that assumed depth"}, "°C": [100, 150, 200, 250, 300, 350, 400], "Rh in a cycle": [0.36, 0.017, 0.64, 1.3, 1.9, 2.3, 2.9], "Al in a cycle": [0, 0, 0.64, 1.3, 1.9, 1.8, 2.9], "Rh from the precursor alone": [0, 0, 0, 0, 0, 0, 0], "where_the_layer_swings_from_cycle_to_cycle_so_that_the_last_ones'_mean_is_given": "325 to 375 °C"}, "r²SCAN+rVV10": {"outcomes": {"50 to 200 °C": "self-limited growth, off the film's composition, with solid AlF3 favoured", "225 °C": "self-limited growth, with solid AlF3 favoured", "425 to 500 °C": "self-limited growth; a dose converts or removes nearly all of the main solid within reach, so the amounts may depend on that assumed depth", "525 to 575 °C": "self-limited growth", "600 to 650 °C": "self-limited growth; a dose converts or removes nearly all of the main solid within reach, so the amounts may depend on that assumed depth"}, "°C": [100, 150, 200, 250, 300, 350, 400], "Rh in a cycle": [0.91, 1.7, 0.75, 1.9, 2.2, 2.4, 2.6], "Al in a cycle": [0, 0, 0, 1.9, 2.2, 2.3, 2.6], "Rh from the precursor alone": [0, 0, 0, 0, 0, 0, 0], "where_the_layer_swings_from_cycle_to_cycle_so_that_the_last_ones'_mean_is_given": "425 to 500 °C"}, "optB88-vdW": {"outcomes": {"50 °C": "no growth of RhAl, with solid AlF3 favoured", "75 to 150 °C": "self-limited growth, off the film's composition, with solid AlF3 favoured", "175 to 200 °C": "no growth of RhAl, with solid AlF3 favoured", "300 to 350 °C": "self-limited growth, off the film's composition, with solid AlF3 favoured; a dose converts or removes nearly all of the main solid within reach, so the amounts may depend on that assumed depth", "375 to 425 °C": "self-limited growth; a dose converts or removes nearly all of the main solid within reach, so the amounts may depend on that assumed depth", "450 °C": "self-limited growth", "475 to 650 °C": "self-limited growth; a dose converts or removes nearly all of the main solid within reach, so the amounts may depend on that assumed depth"}, "°C": [100, 150, 200, 250, 300, 350, 400], "Rh in a cycle": [0.35, 0.44, 0.036, 1.1, 1.9, 2.2, 2.5], "Al in a cycle": [0, 0, -0.056, 1.0, 0.76, 1.4, 2.1], "Rh from the precursor alone": [0, 0, 0, 0, 0, 0, 0], "where_the_film_loses_almost_only_Al,_which_can't_last": "175 °C", "where_the_layer_swings_from_cycle_to_cycle_so_that_the_last_ones'_mean_is_given": "300 to 425 °C", "at_50_°C_where_the_cycles_give_no_growth": {"left_on_each_nm2": {"AlF3*": 4.8, "RhF4*": 3.1, "F*": 1.1, "H*": 0.11}, "most_limiting_step": "RhF3* → RhF2* + F*, in the dose and purge of H2. Its barrier on the bare face is 0.45 eV. Made ten times faster both ways, it raises the growth a few cycles later from 0.081 to 0.23, the most of 8 tried that pile up no residue. Over the last 20 of 200 more cycles the mean growth is 0.21 with that haste, and 0.081 without."}}, "RPBE": {"outcomes": {"50 to 125 °C": "no growth of RhAl, with solid AlF3 favoured", "150 °C": "self-limited growth, off the film's composition, with solid AlF3 favoured", "175 °C": "self-limited growth, off the film's composition", "400 to 650 °C": "self-limited growth; a dose converts or removes nearly all of the main solid within reach, so the amounts may depend on that assumed depth"}, "°C": [100, 150, 200, 250, 300, 350, 400], "Rh in a cycle": [0, 0.38, 1.2, 1.9, 2.2, 2.5, 2.6], "Al in a cycle": [0, 0.035, 1.2, 1.9, 2.2, 2.5, 2.6], "Rh from the precursor alone": [0, 0, 0, 0, 0, 0, 0], "at_125_°C_where_the_cycles_give_no_growth": {"left_on_each_nm2": {"F*": 3.9, "I*": 3.0, "RhI3*": 0.55, "Rh*": 0.3}, "most_limiting_step": "H2* + F* → HF* + H*, in the dose and purge of H2. Its barrier on the bare face is 0.64 eV. Made ten times faster both ways, it raises the growth a few cycles later from 0.03 to 0.26, the most of 25 tried that pile up no residue. Over the last 20 of 200 more cycles the mean growth is 0.26 with that haste, and 0.03 without."}}, "rev-vdW-DF2, if every adsorbate crowds every other": {"50 to 250 °C": "no growth of RhAl, with solid AlF3 favoured", "275 to 650 °C": "self-limited growth, off the film's composition"}}, "one_simulated_cycle": {"about": "Cycle 8 of rev-vdW-DF2's simulation at 275 °C, on each nm². Only the largest amounts are given.", "doses": [{"dose": "RhF6", "gases_given_off_less_taken_up": {"RhF6(g)": -7.0, "RhF4(g)": 3.3, "RhF5(g)": 2.1, "I2(g)": 0.55, "AlF2I(g)": 0.13}, "left_after_its_purge": {"F*": 14, "AlF3*": 1.4, "RhI3*": 1.3, "I*": 0.94, "Rh*": 0.2}, "change_in_solids": {"Rh(s)": 2.8, "RhAl(s)": -1.5}}, {"dose": "AlI3", "gases_given_off_less_taken_up": {"AlI3(g)": -20, "AlFI2(g)": 18, "I2(g)": 11, "[AlI3]2(g)": -0.012, "AlF2I(g)": 0.0054}, "left_after_its_purge": {"I*": 3.0, "RhI3*": 1.1}, "change_in_solids": {"RhAl(s)": 3.1, "Rh(s)": -2.8}}, {"dose": "H2", "gases_given_off_less_taken_up": {"HI(g)": 0.12, "H2(g)": -0.058, "I2(g)": 0.026}, "left_after_its_purge": {"I*": 2.8, "RhI3*": 1.0}, "change_in_solids": {}}]}, "simulated_window_up_to_400_°C": {"rev-vdW-DF2": "175 to 300 and 350 to 400 °C", "r²SCAN+rVV10": "250 to 400 °C", "optB88-vdW": "225 to 275 and 375 to 400 °C", "RPBE": "200 to 400 °C", "agreement": "All have one, and share 250 to 275 and 375 to 400 °C.", "rev-vdW-DF2, if every adsorbate crowds every other": "none", "rev-vdW-DF2, if the steps whose tops weren't found have no barrier": "175 to 300 and 350 to 400 °C", "rev-vdW-DF2, if a metal atom can join or leave the film with one halogen, as at a kink": "175 to 300 and 350 to 400 °C", "caveat": "Within rev-vdW-DF2's window, a long dose of the precursor by itself favours solid RhF3. It might go on decomposing on that solid, which the model can't show, so a real window may end far lower.", "solids_within_a_cycle": "At 275 °C rev-vdW-DF2 favours solid AlF3 after RhF6, by 2.02 eV an atom. The model keeps such atoms on top, for another dose to remove, so a real film may be less pure, or that solid.", "self-limited growth, without the window's other conditions": {"rev-vdW-DF2": "50 to 100 and 175 to 400 °C", "r²SCAN+rVV10": "50 to 400 °C", "optB88-vdW": "75 to 150 and 225 to 400 °C", "RPBE": "150 to 400 °C"}}}